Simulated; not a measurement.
{"material": "monolayer WSi₂N₄ on CoSi₂(110)", "family": "contacts to monolayer semiconductors", "design": {"channel": "WSi2N4", "contact": "CoSi2", "face": "(110)"}, "system": "monolayer WSi₂N₄ on CoSi₂(110)", "channel": "WSi₂N₄", "contact": "CoSi₂", "contact_structure": "fluorite", "contact_face": "(110)", "method": "One unstrained sheet on a slab of the contact, relaxed in r²SCAN+rVV10 by our DFT code, with 0.1 eV of Gaussian smearing, from a structure that the learned potential PET-MAD had chosen and relaxed. The free sheet's HSE06 band edges, with spin–orbit shifts from r²SCAN in VASP, are placed by the electrostatic potential at the sheet's innermost atoms. The values are the cells' weighted mean.", "check_against_measurements": {"summary": "Against published spectra of 18 monolayers on clean conductors (such as those of Bruix et al.), hole barriers were 0.20 eV off (root mean square, and 0.64 at worst), and the change from one channel to another 0.13 eV off, while three monolayer transistors' electron barriers (Xing et al. and Liu et al.) were 0.16 to 0.63 eV under the calculated ones. The change from one contact to another is much less sure: in those spectra it was 0.23 eV off, no better than predicting no change (0.20), and in devices, mostly of thicker flakes that were calculated as one sheet, it was 0.34 eV off against 0.42, a gain that rests on one laboratory's series, with only 5 of 14 large calculated changes measured at half their size or more. One more measured contact gave no result, as its relaxation didn't settle. A later comparison, with one spectrum each of MoSSe, WSSe, PtTe₂, phosphorene, arsenene and PbI₂ (such as that of Sakano et al.), was worse: their hole barriers were 0.38 eV off (0.73 for phosphorene), and a change of channel 0.41 eV, against 0.73 for predicting none. Beyond those, only the dichalcogenides of Mo and W, PtSe₂, InSe and GaSe were compared. The other properties, the metallic compounds and most of the other contacts weren't.", "properties": {"electron barrier": {"bar": "missed, with an error of 0.23 eV in a change of contact in spectra, against 0.20 for predicting no change, though it met the bar in devices and, over all the spectra, for a change of channel", "least_change_taken_as_resolved": "0.45 eV"}, "hole barrier": {"bar": "missed, with an error of 0.23 eV in a change of contact in spectra, against 0.20 for predicting no change, though it met the bar in devices and, over all the spectra, for a change of channel", "least_change_taken_as_resolved": "0.45 eV"}}, "failed": {"a barrier's change between two contacts, against spectra": "an error in a change of 0.23 eV, against a bar of 0.40 and 0.20 for predicting no change, though it beat that against devices"}}, "limits": "This is an ideal, clean and static contact to an undoped sheet, unlike a metal that is evaporated straight onto one. The free sheet's edges are moved rigidly, which leaves out the contact's screening of the gap and the mixing of their states. Barriers read from transistors can be far lower. Only pure Fe, Co and Ni have spin, and no charge density wave is looked for, though a contact's free top layer can relax into one. The sheet can shift one thin slab's work function by up to about 0.3 eV.", "definitions": "The electron barrier is the sheet's conduction edge less the Fermi level, and the hole barrier the Fermi level less its valence edge. The spacing is between the two facing planes of atoms. The work of separation parts the two without letting either relax.", "free_sheet": {"structure": "MoSi₂N₄ type (α₁)", "lattice_A": [2.892, 2.892], "ionisation_energy_eV": 5.548, "electron_affinity_eV": 2.854}, "values": {"electron_barrier_eV": 1.772, "hole_barrier_eV": 0.922, "work_function_of_slab_underside_eV": 5.056, "vacuum_level_change_on_adding_sheet_eV": -0.424, "rigid_work_of_separation_J_per_m2": 0.343, "spacing_between_outer_planes_A": 3.472}, "cells": [{"contact_thickness": "5 planes", "contact_strains": [0.0327, -0.0315], "area_A2": 79.67, "weight": 0.5, "values": {"electron_barrier_eV": 1.76, "hole_barrier_eV": 0.934, "work_function_of_slab_underside_eV": 5.062, "vacuum_level_change_on_adding_sheet_eV": -0.438, "rigid_work_of_separation_J_per_m2": 0.339, "spacing_between_outer_planes_A": 3.47}, "largest_force_eV_per_A": 0.028, "structure_from_learned_potential": {"cell_A": [[-1.446, 7.513, 0.0], [-10.121, -2.504, 0.0], [0.0, 0.0, 31.987]], "symbols": ["W", "N", "Si", "N", "N", "Si", "N", "W", "N", "Si", "N", "N", "Si", "N", "W", "N", "Si", "N", "N", "Si", "N", "W", "N", "Si", "N", "N", "Si", "N", "W", "N", "Si", "N", "N", "Si", "N", "W", "N", "Si", "N", "N", "Si", "N", "W", "N", "Si", "N", "N", "Si", "N", "W", "N", "Si", "N", "N", "Si", "N", "W", "N", "Si", "N", "N", "Si", "N", "W", "N", "Si", "N", "N", "Si", "N", "W", "N", "Si", "N", "N", "Si", "N", "Si", "Si", "Si", "Si", "Co", "Co", "Co", "Co", "Si", "Si", "Si", "Si", "Si", "Si", "Si", "Si", "Co", "Co", "Co", "Co", "Si", "Si", "Si", "Si", "Si", "Si", "Si", "Si", "Co", "Co", "Co", "Co", "Si", "Si", "Si", "Si", "Si", "Si", "Si", "Si", "Co", "Co", "Co", "Co", "Si", "Si", "Si", "Si", "Si", "Si", "Si", "Si", "Co", "Co", "Co", "Co", "Si", "Si", "Si", "Si"], "positions_A": [[-12.326, 4.113, 21.482], [-12.326, 5.782, 22.753], [-12.326, 5.781, 24.478], [-10.88, 4.947, 24.987], [-12.326, 5.783, 20.214], [-12.323, 5.782, 18.485], [-10.877, 4.947, 17.998], [-13.771, 6.618, 21.483], [-13.772, 8.287, 22.752], [-13.772, 8.285, 24.478], [-12.326, 7.451, 24.987], [-13.77, 8.287, 20.212], [-13.77, 8.287, 18.482], [-12.325, 7.451, 17.988], [-9.434, 4.113, 21.483], [-9.434, 5.783, 22.752], [-9.434, 5.781, 24.478], [-7.988, 4.946, 24.986], [-9.432, 5.783, 20.213], [-9.431, 5.782, 18.484], [-7.985, 4.946, 17.987], [-10.879, 6.618, 21.482], [-10.88, 8.287, 22.752], [-10.88, 8.285, 24.478], [-9.434, 7.451, 24.986], [-10.879, 8.287, 20.211], [-10.879, 8.288, 18.479], [-9.432, 7.452, 17.988], [-12.325, 9.122, 21.483], [-12.327, 10.791, 22.753], [-12.326, 10.79, 24.479], [-10.88, 9.955, 24.987], [-12.326, 10.79, 20.215], [-12.325, 10.791, 18.488], [-10.879, 9.959, 17.99], [-6.542, 4.113, 21.481], [-6.542, 5.782, 22.751], [-6.542, 5.78, 24.477], [-5.096, 4.946, 24.985], [-6.539, 5.782, 20.208], [-6.538, 5.783, 18.477], [-5.092, 4.946, 17.971], [-7.987, 6.617, 21.481], [-7.988, 8.287, 22.752], [-7.988, 8.285, 24.477], [-6.542, 7.45, 24.986], [-7.988, 8.287, 20.214], [-7.988, 8.286, 18.49], [-6.541, 7.455, 17.988], [-9.434, 9.122, 21.482], [-9.434, 10.791, 22.752], [-9.434, 10.789, 24.478], [-7.988, 9.955, 24.985], [-9.434, 10.792, 20.214], [-9.433, 10.791, 18.488], [-7.989, 9.955, 17.99], [-3.65, 4.113, 21.48], [-3.651, 5.782, 22.751], [-3.651, 5.78, 24.477], [-2.204, 4.946, 24.987], [-3.651, 5.781, 20.209], [-3.647, 5.782, 18.478], [-2.201, 4.948, 17.986], [-5.095, 6.617, 21.48], [-5.097, 8.287, 22.752], [-5.097, 8.285, 24.478], [-3.65, 7.45, 24.986], [-5.096, 8.287, 20.214], [-5.094, 8.288, 18.487], [-3.648, 7.454, 17.991], [-6.542, 9.123, 21.482], [-6.543, 10.791, 22.751], [-6.542, 10.789, 24.477], [-5.096, 9.955, 24.986], [-6.543, 10.793, 20.21], [-6.542, 10.791, 18.479], [-5.094, 9.956, 17.994], [-5.756, 2.566, 14.481], [-0.727, 3.814, 14.495], [-5.046, -1.198, 14.478], [-0.003, 0.06, 14.498], [-4.877, 4.697, 14.542], [-9.947, 3.441, 14.524], [-4.152, 0.937, 14.521], [-9.221, -0.31, 14.526], [-7.611, -1.938, 14.483], [-2.529, -0.688, 14.494], [-8.339, 1.818, 14.471], [-3.247, 3.079, 14.499], [-8.676, 3.757, 12.677], [-3.615, 5.009, 12.677], [-7.953, 0.0, 12.677], [-2.892, 1.252, 12.677], [-6.326, -1.565, 12.637], [-1.265, -0.313, 12.637], [-7.049, 2.191, 12.637], [-1.988, 3.444, 12.637], [-0.362, 1.878, 12.677], [-5.422, 0.626, 12.677], [-1.084, 5.635, 12.677], [-6.145, 4.383, 12.677], [-10.122, -2.504, 10.772], [-5.061, -1.252, 10.772], [-10.844, 1.252, 10.772], [-5.784, 2.504, 10.772], [-9.218, -0.313, 10.765], [-4.157, 0.939, 10.765], [-9.941, 3.444, 10.765], [-4.88, 4.696, 10.765], [-3.253, 3.13, 10.772], [-8.314, 1.878, 10.772], [-2.53, -0.626, 10.772], [-7.591, -1.878, 10.772], [-2.892, 1.252, 8.849], [-7.953, 0.0, 8.849], [-3.615, 5.009, 8.849], [-8.676, 3.757, 8.849], [-1.988, 3.444, 8.911], [-7.049, 2.191, 8.911], [-1.265, -0.313, 8.911], [-6.326, -1.565, 8.911], [-6.145, 4.383, 8.849], [-1.084, 5.635, 8.849], [-5.422, 0.626, 8.849], [-0.362, 1.878, 8.849], [-5.784, 2.504, 7.041], [-0.723, 3.757, 7.041], [-5.061, -1.252, 7.041], [0.0, 0.0, 7.041], [-4.88, 4.696, 7.0], [-9.941, 3.444, 7.0], [-4.157, 0.939, 7.0], [-9.218, -0.313, 7.0], [-7.591, -1.878, 7.041], [-2.53, -0.626, 7.041], [-8.314, 1.878, 7.041], [-3.253, 3.13, 7.041]]}, "structure_after_dft": {"cell_A": [[-1.446, 7.513, 0.0], [-10.121, -2.504, 0.0], [0.0, 0.0, 31.987]], "symbols": ["W", "N", "Si", "N", "N", "Si", "N", "W", "N", "Si", "N", "N", "Si", "N", "W", "N", "Si", "N", "N", "Si", "N", "W", "N", "Si", "N", "N", "Si", "N", "W", "N", "Si", "N", "N", "Si", "N", "W", "N", "Si", "N", "N", "Si", "N", "W", "N", "Si", "N", "N", "Si", "N", "W", "N", "Si", "N", "N", "Si", "N", "W", "N", "Si", "N", "N", "Si", "N", "W", "N", "Si", "N", "N", "Si", "N", "W", "N", "Si", "N", "N", "Si", "N", "Si", "Si", "Si", "Si", "Co", "Co", "Co", "Co", "Si", "Si", "Si", "Si", "Si", "Si", "Si", "Si", "Co", "Co", "Co", "Co", "Si", "Si", "Si", "Si", "Si", "Si", "Si", "Si", "Co", "Co", "Co", "Co", "Si", "Si", "Si", "Si", "Si", "Si", "Si", "Si", "Co", "Co", "Co", "Co", "Si", "Si", "Si", "Si", "Si", "Si", "Si", "Si", "Co", "Co", "Co", "Co", "Si", "Si", "Si", "Si"], "positions_A": [[-12.335, 4.103, 21.459], [-12.334, 5.772, 22.71], [-12.334, 5.773, 24.444], [-10.888, 4.938, 24.938], [-12.335, 5.773, 20.21], [-12.335, 5.773, 18.477], [-10.889, 4.937, 17.99], [-13.78, 6.607, 21.46], [-13.781, 8.277, 22.71], [-13.78, 8.277, 24.444], [-12.334, 7.442, 24.938], [-13.78, 8.276, 20.209], [-13.78, 8.277, 18.476], [-12.335, 7.442, 17.987], [-9.443, 4.103, 21.459], [-9.442, 5.773, 22.71], [-9.442, 5.773, 24.443], [-7.996, 4.938, 24.937], [-9.442, 5.773, 20.209], [-9.443, 5.773, 18.476], [-7.997, 4.939, 17.983], [-10.888, 6.608, 21.459], [-10.888, 8.277, 22.71], [-10.888, 8.277, 24.444], [-9.442, 7.442, 24.937], [-10.889, 8.277, 20.208], [-10.89, 8.278, 18.475], [-9.444, 7.442, 17.982], [-12.334, 9.112, 21.46], [-12.334, 10.782, 22.71], [-12.334, 10.782, 24.444], [-10.888, 9.947, 24.937], [-12.335, 10.781, 20.21], [-12.336, 10.781, 18.476], [-10.89, 9.948, 17.985], [-6.551, 4.103, 21.458], [-6.551, 5.772, 22.709], [-6.551, 5.772, 24.443], [-5.105, 4.938, 24.937], [-6.549, 5.772, 20.206], [-6.55, 5.772, 18.472], [-5.104, 4.936, 17.975], [-7.996, 6.607, 21.458], [-7.997, 8.277, 22.709], [-7.997, 8.277, 24.443], [-6.551, 7.442, 24.937], [-7.997, 8.277, 20.206], [-7.998, 8.276, 18.473], [-6.55, 7.443, 17.983], [-9.442, 9.112, 21.458], [-9.442, 10.782, 22.709], [-9.442, 10.782, 24.443], [-7.997, 9.946, 24.937], [-9.443, 10.782, 20.207], [-9.444, 10.783, 18.474], [-7.998, 9.946, 17.983], [-3.659, 4.103, 21.459], [-3.659, 5.772, 22.71], [-3.659, 5.773, 24.443], [-2.213, 4.938, 24.938], [-3.66, 5.772, 20.207], [-3.657, 5.771, 18.473], [-2.213, 4.936, 17.985], [-5.105, 6.607, 21.459], [-5.105, 8.277, 22.71], [-5.105, 8.277, 24.443], [-3.659, 7.442, 24.937], [-5.104, 8.276, 20.209], [-5.104, 8.276, 18.477], [-3.658, 7.442, 17.987], [-6.551, 9.112, 21.458], [-6.551, 10.781, 22.709], [-6.551, 10.781, 24.443], [-5.105, 9.947, 24.937], [-6.551, 10.782, 20.207], [-6.551, 10.78, 18.473], [-5.104, 9.945, 17.988], [-5.755, 2.57, 14.492], [-0.707, 3.813, 14.5], [-5.034, -1.188, 14.485], [0.02, 0.056, 14.499], [-4.88, 4.701, 14.566], [-9.94, 3.438, 14.55], [-4.158, 0.942, 14.545], [-9.216, -0.316, 14.554], [-7.618, -1.946, 14.49], [-2.548, -0.681, 14.501], [-8.343, 1.813, 14.486], [-3.27, 3.075, 14.501], [-8.676, 3.757, 12.689], [-3.615, 5.009, 12.689], [-7.953, 0.0, 12.689], [-2.892, 1.252, 12.689], [-6.326, -1.565, 12.66], [-1.265, -0.313, 12.66], [-7.049, 2.191, 12.66], [-1.988, 3.444, 12.66], [-0.362, 1.878, 12.689], [-5.422, 0.626, 12.689], [-1.084, 5.635, 12.689], [-6.145, 4.383, 12.689], [-10.122, -2.504, 10.789], [-5.061, -1.252, 10.789], [-10.844, 1.252, 10.789], [-5.784, 2.504, 10.789], [-9.218, -0.313, 10.79], [-4.157, 0.939, 10.79], [-9.941, 3.444, 10.79], [-4.88, 4.696, 10.79], [-3.253, 3.13, 10.789], [-8.314, 1.878, 10.789], [-2.53, -0.626, 10.789], [-7.591, -1.878, 10.789], [-2.892, 1.252, 8.88], [-7.953, 0.0, 8.88], [-3.615, 5.009, 8.88], [-8.676, 3.757, 8.88], [-1.988, 3.444, 8.934], [-7.049, 2.191, 8.934], [-1.265, -0.313, 8.934], [-6.326, -1.565, 8.934], [-6.145, 4.383, 8.88], [-1.084, 5.635, 8.88], [-5.422, 0.626, 8.88], [-0.362, 1.878, 8.88], [-5.784, 2.504, 7.064], [-0.723, 3.757, 7.064], [-5.061, -1.252, 7.064], [0.0, 0.0, 7.064], [-4.88, 4.696, 7.016], [-9.941, 3.444, 7.016], [-4.157, 0.939, 7.016], [-9.218, -0.313, 7.016], [-7.591, -1.878, 7.064], [-2.53, -0.626, 7.064], [-8.314, 1.878, 7.064], [-3.253, 3.13, 7.064]]}}, {"contact_thickness": "6 planes", "contact_strains": [0.0327, -0.0315], "area_A2": 79.67, "weight": 0.5, "values": {"electron_barrier_eV": 1.783, "hole_barrier_eV": 0.911, "work_function_of_slab_underside_eV": 5.051, "vacuum_level_change_on_adding_sheet_eV": -0.41, "rigid_work_of_separation_J_per_m2": 0.346, "spacing_between_outer_planes_A": 3.475}, "largest_force_eV_per_A": 0.027, "structure_from_learned_potential": {"cell_A": [[-1.446, 7.513, 0.0], [-10.121, -2.504, 0.0], [0.0, 0.0, 33.883]], "symbols": ["W", "N", "Si", "N", "N", "Si", "N", "W", "N", "Si", "N", "N", "Si", "N", "W", "N", "Si", "N", "N", "Si", "N", "W", "N", "Si", "N", "N", "Si", "N", "W", "N", "Si", "N", "N", "Si", "N", "W", "N", "Si", "N", "N", "Si", "N", "W", "N", "Si", "N", "N", "Si", "N", "W", "N", "Si", "N", "N", "Si", "N", "W", "N", "Si", "N", "N", "Si", "N", "W", "N", "Si", "N", "N", "Si", "N", "W", "N", "Si", "N", "N", "Si", "N", "Si", "Si", "Si", "Si", "Co", "Co", "Co", "Co", "Si", "Si", "Si", "Si", "Si", "Si", "Si", "Si", "Co", "Co", "Co", "Co", "Si", "Si", "Si", "Si", "Si", "Si", "Si", "Si", "Co", "Co", "Co", "Co", "Si", "Si", "Si", "Si", "Si", "Si", "Si", "Si", "Co", "Co", "Co", "Co", "Si", "Si", "Si", "Si", "Si", "Si", "Si", "Si", "Co", "Co", "Co", "Co", "Si", "Si", "Si", "Si", "Co", "Co", "Co", "Co", "Si", "Si", "Si", "Si", "Si", "Si", "Si", "Si"], "positions_A": [[-12.33, 4.113, 23.378], [-12.33, 5.783, 24.649], [-12.33, 5.781, 26.375], [-10.883, 4.947, 26.883], [-12.33, 5.784, 22.111], [-12.327, 5.783, 20.382], [-10.881, 4.948, 19.896], [-13.775, 6.618, 23.379], [-13.776, 8.288, 24.649], [-13.776, 8.286, 26.375], [-12.329, 7.452, 26.883], [-13.774, 8.288, 22.108], [-13.773, 8.288, 20.378], [-12.328, 7.452, 19.884], [-9.438, 4.114, 23.379], [-9.437, 5.784, 24.649], [-9.438, 5.781, 26.375], [-7.991, 4.947, 26.882], [-9.436, 5.784, 22.11], [-9.434, 5.782, 20.381], [-7.989, 4.947, 19.885], [-10.883, 6.618, 23.378], [-10.884, 8.288, 24.649], [-10.884, 8.286, 26.375], [-9.437, 7.452, 26.883], [-10.883, 8.288, 22.107], [-10.883, 8.288, 20.375], [-9.436, 7.452, 19.884], [-12.329, 9.122, 23.379], [-12.33, 10.792, 24.649], [-12.33, 10.79, 26.375], [-10.883, 9.956, 26.883], [-12.33, 10.791, 22.112], [-12.328, 10.792, 20.384], [-10.882, 9.96, 19.886], [-6.545, 4.114, 23.377], [-6.545, 5.783, 24.647], [-6.546, 5.781, 26.373], [-5.1, 4.947, 26.882], [-6.542, 5.782, 22.105], [-6.542, 5.784, 20.373], [-5.096, 4.947, 19.866], [-7.99, 6.618, 23.378], [-7.992, 8.287, 24.648], [-7.992, 8.286, 26.374], [-6.545, 7.451, 26.882], [-7.991, 8.287, 22.111], [-7.991, 8.287, 20.386], [-6.544, 7.456, 19.884], [-9.438, 9.122, 23.379], [-9.438, 10.792, 24.648], [-9.438, 10.79, 26.374], [-7.991, 9.956, 26.882], [-9.438, 10.792, 22.11], [-9.436, 10.792, 20.384], [-7.992, 9.956, 19.888], [-3.653, 4.114, 23.377], [-3.654, 5.783, 24.648], [-3.654, 5.781, 26.374], [-2.208, 4.947, 26.883], [-3.655, 5.782, 22.105], [-3.651, 5.783, 20.375], [-2.205, 4.949, 19.883], [-5.099, 6.618, 23.377], [-5.101, 8.288, 24.648], [-5.1, 8.286, 26.374], [-3.654, 7.451, 26.882], [-5.1, 8.288, 22.111], [-5.098, 8.289, 20.384], [-3.652, 7.455, 19.889], [-6.545, 9.123, 23.378], [-6.546, 10.792, 24.647], [-6.546, 10.79, 26.373], [-5.1, 9.956, 26.882], [-6.546, 10.794, 22.106], [-6.545, 10.791, 20.376], [-5.098, 9.956, 19.891], [-5.775, 2.558, 16.388], [-0.737, 3.806, 16.396], [-5.063, -1.206, 16.384], [-0.015, 0.052, 16.401], [-4.878, 4.697, 16.464], [-9.945, 3.44, 16.445], [-4.153, 0.937, 16.442], [-9.219, -0.31, 16.447], [-7.594, -1.931, 16.388], [-2.517, -0.681, 16.397], [-8.319, 1.826, 16.38], [-3.236, 3.086, 16.401], [-8.676, 3.757, 14.602], [-3.615, 5.009, 14.602], [-7.953, 0.0, 14.602], [-2.892, 1.252, 14.602], [-6.326, -1.565, 14.515], [-1.265, -0.313, 14.515], [-7.049, 2.191, 14.515], [-1.988, 3.444, 14.515], [-0.362, 1.878, 14.602], [-5.422, 0.626, 14.602], [-1.084, 5.635, 14.602], [-6.145, 4.383, 14.602], [-10.122, -2.504, 12.642], [-5.061, -1.252, 12.642], [-10.844, 1.252, 12.642], [-5.784, 2.504, 12.642], [-9.218, -0.313, 12.718], [-4.157, 0.939, 12.718], [-9.941, 3.444, 12.718], [-4.88, 4.696, 12.718], [-3.253, 3.13, 12.642], [-8.314, 1.878, 12.642], [-2.53, -0.626, 12.642], [-7.591, -1.878, 12.642], [-2.892, 1.252, 10.814], [-7.953, 0.0, 10.814], [-3.615, 5.009, 10.814], [-8.676, 3.757, 10.814], [-1.988, 3.444, 10.734], [-7.049, 2.191, 10.734], [-1.265, -0.313, 10.734], [-6.326, -1.565, 10.734], [-6.145, 4.383, 10.814], [-1.084, 5.635, 10.814], [-5.422, 0.626, 10.814], [-0.362, 1.878, 10.814], [-5.784, 2.504, 8.845], [-0.723, 3.757, 8.845], [-5.061, -1.252, 8.845], [0.0, 0.0, 8.845], [-4.88, 4.696, 8.94], [-9.941, 3.444, 8.94], [-4.157, 0.939, 8.94], [-9.218, -0.313, 8.94], [-7.591, -1.878, 8.845], [-2.53, -0.626, 8.845], [-8.314, 1.878, 8.845], [-3.253, 3.13, 8.845], [-6.326, -1.565, 7.0], [-1.265, -0.313, 7.0], [-7.049, 2.191, 7.0], [-1.988, 3.444, 7.0], [-0.362, 1.878, 7.058], [-5.422, 0.626, 7.058], [-1.084, 5.635, 7.058], [-6.145, 4.383, 7.058], [-8.676, 3.757, 7.058], [-3.615, 5.009, 7.058], [-7.953, 0.0, 7.058], [-2.892, 1.252, 7.058]]}, "structure_after_dft": {"cell_A": [[-1.446, 7.513, 0.0], [-10.121, -2.504, 0.0], [0.0, 0.0, 33.883]], "symbols": ["W", "N", "Si", "N", "N", "Si", "N", "W", "N", "Si", "N", "N", "Si", "N", "W", "N", "Si", "N", "N", "Si", "N", "W", "N", "Si", "N", "N", "Si", "N", "W", "N", "Si", "N", "N", "Si", "N", "W", "N", "Si", "N", "N", "Si", "N", "W", "N", "Si", "N", "N", "Si", "N", "W", "N", "Si", "N", "N", "Si", "N", "W", "N", "Si", "N", "N", "Si", "N", "W", "N", "Si", "N", "N", "Si", "N", "W", "N", "Si", "N", "N", "Si", "N", "Si", "Si", "Si", "Si", "Co", "Co", "Co", "Co", "Si", "Si", "Si", "Si", "Si", "Si", "Si", "Si", "Co", "Co", "Co", "Co", "Si", "Si", "Si", "Si", "Si", "Si", "Si", "Si", "Co", "Co", "Co", "Co", "Si", "Si", "Si", "Si", "Si", "Si", "Si", "Si", "Co", "Co", "Co", "Co", "Si", "Si", "Si", "Si", "Si", "Si", "Si", "Si", "Co", "Co", "Co", "Co", "Si", "Si", "Si", "Si", "Co", "Co", "Co", "Co", "Si", "Si", "Si", "Si", "Si", "Si", "Si", "Si"], "positions_A": [[-12.338, 4.103, 23.374], [-12.338, 5.773, 24.626], [-12.338, 5.773, 26.36], [-10.892, 4.938, 26.853], [-12.338, 5.773, 22.125], [-12.338, 5.774, 20.392], [-10.892, 4.938, 19.905], [-13.784, 6.608, 23.375], [-13.784, 8.278, 24.626], [-13.784, 8.278, 26.36], [-12.338, 7.443, 26.853], [-13.784, 8.277, 22.124], [-13.783, 8.278, 20.39], [-12.337, 7.443, 19.902], [-9.446, 4.104, 23.374], [-9.446, 5.774, 24.625], [-9.446, 5.773, 26.359], [-8.0, 4.938, 26.852], [-9.446, 5.774, 22.124], [-9.446, 5.774, 20.391], [-8.0, 4.94, 19.9], [-10.892, 6.608, 23.375], [-10.892, 8.278, 24.625], [-10.892, 8.278, 26.359], [-9.446, 7.443, 26.852], [-10.892, 8.279, 22.124], [-10.893, 8.279, 20.39], [-9.448, 7.443, 19.896], [-12.338, 9.112, 23.375], [-12.338, 10.782, 24.625], [-12.338, 10.782, 26.359], [-10.892, 9.947, 26.853], [-12.338, 10.782, 22.125], [-12.34, 10.782, 20.392], [-10.893, 9.95, 19.898], [-6.554, 4.104, 23.373], [-6.554, 5.773, 24.624], [-6.554, 5.773, 26.358], [-5.109, 4.938, 26.852], [-6.552, 5.773, 22.12], [-6.554, 5.773, 20.386], [-5.106, 4.937, 19.886], [-8.0, 6.608, 23.373], [-8.0, 8.277, 24.624], [-8.0, 8.277, 26.358], [-6.555, 7.442, 26.852], [-8.001, 8.277, 22.122], [-8.001, 8.278, 20.387], [-6.552, 7.445, 19.898], [-9.446, 9.112, 23.374], [-9.446, 10.782, 24.624], [-9.446, 10.782, 26.359], [-8.0, 9.947, 26.852], [-9.447, 10.782, 22.123], [-9.446, 10.784, 20.389], [-8.001, 9.948, 19.9], [-3.662, 4.103, 23.374], [-3.663, 5.773, 24.625], [-3.663, 5.773, 26.359], [-2.217, 4.938, 26.853], [-3.664, 5.772, 22.122], [-3.66, 5.772, 20.388], [-2.216, 4.938, 19.901], [-5.108, 6.608, 23.374], [-5.109, 8.278, 24.625], [-5.109, 8.278, 26.359], [-3.663, 7.443, 26.853], [-5.108, 8.277, 22.125], [-5.107, 8.277, 20.394], [-3.661, 7.443, 19.904], [-6.555, 9.112, 23.373], [-6.555, 10.782, 24.624], [-6.555, 10.782, 26.358], [-5.109, 9.947, 26.852], [-6.554, 10.784, 22.122], [-6.554, 10.781, 20.389], [-5.108, 9.946, 19.902], [-5.782, 2.558, 16.393], [-0.734, 3.801, 16.401], [-5.062, -1.2, 16.387], [-0.008, 0.044, 16.4], [-4.882, 4.701, 16.496], [-9.939, 3.438, 16.479], [-4.159, 0.941, 16.474], [-9.215, -0.315, 16.481], [-7.592, -1.933, 16.391], [-2.52, -0.669, 16.401], [-8.315, 1.825, 16.387], [-3.243, 3.088, 16.401], [-8.676, 3.757, 14.605], [-3.615, 5.009, 14.605], [-7.953, 0.0, 14.605], [-2.892, 1.252, 14.605], [-6.326, -1.565, 14.539], [-1.265, -0.313, 14.539], [-7.049, 2.191, 14.539], [-1.988, 3.444, 14.539], [-0.362, 1.878, 14.605], [-5.422, 0.626, 14.605], [-1.084, 5.635, 14.605], [-6.145, 4.383, 14.605], [-10.122, -2.504, 12.663], [-5.061, -1.252, 12.663], [-10.844, 1.252, 12.663], [-5.784, 2.504, 12.663], [-9.218, -0.313, 12.708], [-4.157, 0.939, 12.708], [-9.941, 3.444, 12.708], [-4.88, 4.696, 12.708], [-3.253, 3.13, 12.663], [-8.314, 1.878, 12.663], [-2.53, -0.626, 12.663], [-7.591, -1.878, 12.663], [-2.892, 1.252, 10.815], [-7.953, 0.0, 10.815], [-3.615, 5.009, 10.815], [-8.676, 3.757, 10.815], [-1.988, 3.444, 10.773], [-7.049, 2.191, 10.773], [-1.265, -0.313, 10.773], [-6.326, -1.565, 10.773], [-6.145, 4.383, 10.815], [-1.084, 5.635, 10.815], [-5.422, 0.626, 10.815], [-0.362, 1.878, 10.815], [-5.784, 2.504, 8.874], [-0.723, 3.757, 8.874], [-5.061, -1.252, 8.874], [0.0, 0.0, 8.874], [-4.88, 4.696, 8.942], [-9.941, 3.444, 8.942], [-4.157, 0.939, 8.942], [-9.218, -0.313, 8.942], [-7.591, -1.878, 8.874], [-2.53, -0.626, 8.874], [-8.314, 1.878, 8.874], [-3.253, 3.13, 8.874], [-6.326, -1.565, 7.001], [-1.265, -0.313, 7.001], [-7.049, 2.191, 7.001], [-1.988, 3.444, 7.001], [-0.362, 1.878, 7.078], [-5.422, 0.626, 7.078], [-1.084, 5.635, 7.078], [-6.145, 4.383, 7.078], [-8.676, 3.757, 7.078], [-3.615, 5.009, 7.078], [-7.953, 0.0, 7.078], [-2.892, 1.252, 7.078]]}}], "run_times": ["starting structure from the learned potential PET-MAD, 2 runs (137 to 149 atoms): 91 to 92 s each on 16 vCPUs (AMD EPYC).", "r²SCAN+rVV10 relaxation in our DFT code, 2 runs (137 to 149 atoms): 275 to 738 s each on 60 vCPUs (AMD EPYC, Intel Xeon).", "r²SCAN+rVV10 single point in our DFT code, 2 runs (137 to 149 atoms): 194 to 205 s each on 60 vCPUs (AMD EPYC).", "r²SCAN+rVV10 single points on the whole and its two parts in our DFT code, 2 runs (137 to 149 atoms): 133 to 247 s each on 60 vCPUs (AMD EPYC)."]}